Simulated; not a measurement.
{"formula": "Dy5Tl3", "space_group": "P6_3/mcm", "property": "surface energy and work function", "of": {"face": "(1 0 -1 0)", "termination": "Tl, with Dy at 0.54 Å beneath it as cut"}, "method": {"name": "r²SCAN on a slab", "program": "our DFT code", "known_error": "In our r²SCAN tests, work functions were 0.2 eV too low on average and up to 0.7 (37 faces of 16 crystals), and five elements' mean surface energies within 21% of measurement; compounds' are untested."}, "notes": ["The surface stress is rough: in our test on one face of a metal, it went from 0.8 to 1.9 N/m with the mesh and the thickness.", "The cut breaks 20.2 Dy–Tl (3.19 to 3.23 Å), 13.5 Dy–Dy (3.87 Å) and 6.7 Tl–Tl (3.75 Å) bonds per nm², for the two new faces together.", "The slab is bare and stoichiometric. A learned potential (PET-OMat) chose its cut and starting positions, from which r²SCAN relaxed it, with its middle held. A reconstruction may have been missed, and no other thickness was tried.", "The values leave out spin–orbit coupling.", "The remaining notes are on the crystal's structure and ground state.", "Dy is calculated as trivalent, with its 4f electrons held in the core, so their moment and levels are left out. Its PAW file is pslibrary's, regenerated with an added f projector that was set by agreement with VASP.", "The ground state's values with spin–orbit coupling are our DFT code's without it, plus the changes that VASP finds in r²SCAN, since our DFT code can't add it with our PAW files that hold 4f electrons in the core."], "structure": {"cell": {"a": 8.959, "c": 6.639}, "sites": [["Dy", "4d", "1/3", "2/3", 0], ["Dy", "6g", 0.2367, 0, 0.25], ["Tl", "6g", 0.5976, 0, 0.25]], "relaxed_in": "r²SCAN", "starting_structure": "a calculated one from the Materials Project", "slab": {"atoms": 32, "thickness_A": 15.5, "surface_cell": {"a": 6.64, "b": 8.96, "gamma": 90.0}}}, "values": {"surface_energy_J_per_m2": 1.2, "work_function_eV": 4.18, "tensile_surface_stress_averaged_over_directions_N_per_m": 0.4, "outer_atoms_move_out_from_slab_middle_A": {"Tl": -0.14}}, "ground_state": {"method": "r²SCAN", "program": "our DFT code", "energy_above_hull_meV_per_atom": 15, "magnetic_order_without_4f_moments": "none"}, "notes_on_the_results": {"notes": ["Another cut of this face gives 1.09 J/m², as the mean of its two sides.", "The remaining notes are on the crystal's structure and ground state.", "Its lanthanide's own metal may have a lower magnetic order or stacking than we have counted, which could raise the energy above the hull slightly.", "In r²SCAN the crystal came out without moments, but a metal with much Dy can have a lower state with weak 5d moments, as the element has. The crystal's height above the hull, if any, would then be slightly too high."]}, "run_times": {"this_property": ["The learned potential PET-OMat, first guess at the structure, which DFT may not use (16 atoms): 9 s on 4 vCPUs (AMD EPYC).", "The learned potential PET-OMat, screening and relaxations of candidate slabs, 4 runs: from 1.7 min (at most 170 atoms, 1 face) to 8.4 min (at most 112 atoms, 12 faces) on 16 vCPUs (AMD EPYC), summing to 14 min.", "Our DFT code, r²SCAN relaxation in a fixed cell, 5 runs (cell with vacuum): from 37 s (32 atoms, 25 k-points, 5 steps) to 2.1 min (32 atoms, 30 k-points, 6 steps) on 16 vCPUs, summing to 6.6 min.", "Our DFT code, r²SCAN single point, 8 runs: from 17 s (16 atoms, 490 k-points) to 2.8 min (48 atoms, 35 k-points, cell with vacuum) on 16 vCPUs (AMD EPYC), summing to 9.1 min.", "Together these used 8.0 vCPU-hours.", "These runs were for 5 cuts of its faces together."]}}